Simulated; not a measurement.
{"conductor": "Al3Ti (D022)", "space_group": "I4/mmm (139)", "shape": "a free-standing (112) film", "atoms_in_the_bare_cut's_repeat": "Al12Ti4", "nominal_thickness_nm_at_r²SCAN's_lattice": 0.91, "series": ["The (112) films of Al3Ti (D022)"], "about": "The ballistic conductance counts the channels that are open along the current, with the atoms at rest. It's the most that this perfect periodic structure could pass, with ideal contacts, and isn't a resistivity: a real line conducts far less once it's longer than a mean free path, and roughness can scatter its surface's states most.", "method": "Plane-wave PAW DFT in VASP, in r²SCAN, PBEsol and RPBE, at 450 eV, with the datasets Al and Ti_pv, about 15 Å of vacuum and no dipole correction. The structure is r²SCAN's, and in PBEsol and RPBE it's scaled evenly to that method's own bulk volume, without being relaxed again. The self-consistent run, which gives the work function, has a Gaussian smearing of 0.06 eV, and k-points that span 60 Å or more. In its fixed potential we took the bands and their slopes at 729 k-points in r²SCAN, on a mesh that is 3 times as fine near the Fermi level. Our own script then continued each level linearly across its cell of that mesh, found the chemical potential at 300 K, and averaged the number of open channels over the electrons' energies. The bulk's values are calculated likewise, along the same direction. The nominal thickness is that of a layer that holds the conductor's atoms at the bulk's mean volume for an atom. The excess energy is at 0 K, over as much of the bulk crystal as its atoms make. 1 fΩ m² is 10⁻¹⁵ Ω m², and one quantum is 77.5 µS.", "structure_found_by": "It's a flat cut through the crystal. It keeps r²SCAN's bulk lattice along its plane, in the shortest repeat. PBEsol relaxed all its atoms, both as cut and from a shaken start with no symmetry. The shaken one ended no lower, to within 6 meV, so r²SCAN then relaxed the other. Longer repeats and other packings weren't searched, so it needn't be the lowest form, and a real film might reconstruct or break up. r²SCAN's relaxation has 0.1 eV of smearing, and k-points that span 40 Å or more. With those it also tried a start with parallel moments and one with mixed signs. The cell is 0.010 eV lower with moments, so it was relaxed again with them, and the other methods start from those. Each method's final run also started from larger moments, whose state is taken, with no further relaxation, if it's over 3 meV lower. Another magnetic order may be lower still.", "tests": "Our sums gave free electrons' exact conductance within 1% in one, two and three dimensions, but they can miscount at a node or a small gap, usually upwards, unless the mesh there is very fine. Several metals' bulk conductances are within about 1% of those that a second code, our DFT code, gave by another method, and CoSi's and CuAl2's within 3%. A finer mesh moved most tested bulks' by at most about 1%. In seven films, of Cu, Ru, Mo, NiAl, MoP, CoSi and NbAs, a cutoff of 600 eV, 5 Å more vacuum, denser k-points or a finer mesh for the bands moved r²SCAN's conductance by at most 1.1%, its excess energy by 0.4% and its work function by 0.03 eV (0.7%). ", "lab_check": "The conductance hasn't been checked against measurements. The work functions missed our check, on 24 clean faces of ten elements, in films of 1.5 nm or more, against Derry, Kern and Worth's recommended values (as arXiv:1902.07811 quotes them). On average r²SCAN's were 0.28 eV (5.9%) off, PBEsol's 0.20 eV (4.2%) and RPBE's 0.41 eV (8.7%), mostly too low, where our mark was 5%. Their changes between faces were 38 to 43% off, against a mark of 35%, though about 89% had the right sign.", "doubts": ["Some of these results are doubtful; see the notes after them."], "results": {"r²SCAN": {"ballistic_conductance_along": {"[11-1]": {"in_quanta_of_2e2_over_h_per_nm_of_width": 4.38, "per_area_of_the_cross_section_per_fOhm_m2": 0.371, "the_bulk's_per_fOhm_m2": 0.516, "over_the_bulk's": 0.719, "quanta_with_the_chemical_potential_shifted_by_eV": {"-0.2": 5.51, "-0.1": 4.39, "+0.1": 4.27, "+0.2": 4.71}, "percent_in_the_up_spin": 45, "conductivity_over_the_bulk's_if_all_states_had_one_lifetime": 0.464}, "[1-10]": {"in_quanta_of_2e2_over_h_per_nm_of_width": 4.46, "per_area_of_the_cross_section_per_fOhm_m2": 0.378, "the_bulk's_per_fOhm_m2": 0.494, "over_the_bulk's": 0.766, "quanta_with_the_chemical_potential_shifted_by_eV": {"-0.2": 5.32, "-0.1": 4.35, "+0.1": 4.38, "+0.2": 4.37}, "percent_in_the_up_spin": 49, "conductivity_over_the_bulk's_if_all_states_had_one_lifetime": 0.456}}, "density_of_states_at_the_chemical_potential_per_eV_and_atom_of_the_conductor": 0.463, "the_bulk's_density_of_states": 0.395, "work_function_eV": 4.18, "excess_energy_eV_per_atom": 0.344, "excess_energy_per_nominal_surface_J_m2": 1.61, "moments_in_the_atoms'_spheres_muB": {"least": -0.12, "most": 0.51, "sum": 0.78}}, "PBEsol": {"lengths_scaled_by": 0.999, "ballistic_conductance_along": {"[11-1]": {"in_quanta_of_2e2_over_h_per_nm_of_width": 5.25, "per_area_of_the_cross_section_per_fOhm_m2": 0.445, "the_bulk's_per_fOhm_m2": 0.514, "over_the_bulk's": 0.866, "quanta_with_the_chemical_potential_shifted_by_eV": {"-0.2": 5.45, "-0.1": 5.96, "+0.1": 4.88, "+0.2": 4.46}, "conductivity_over_the_bulk's_if_all_states_had_one_lifetime": 0.562}, "[1-10]": {"in_quanta_of_2e2_over_h_per_nm_of_width": 4.31, "per_area_of_the_cross_section_per_fOhm_m2": 0.365, "the_bulk's_per_fOhm_m2": 0.49, "over_the_bulk's": 0.746, "quanta_with_the_chemical_potential_shifted_by_eV": {"-0.2": 6.41, "-0.1": 5.41, "+0.1": 4.15, "+0.2": 4.49}, "conductivity_over_the_bulk's_if_all_states_had_one_lifetime": 0.407}}, "density_of_states_at_the_chemical_potential_per_eV_and_atom_of_the_conductor": 0.524, "the_bulk's_density_of_states": 0.424, "work_function_eV": 4.24, "excess_energy_eV_per_atom": 0.355, "excess_energy_per_nominal_surface_J_m2": 1.67, "moments_in_the_atoms'_spheres_muB": "none"}, "RPBE": {"lengths_scaled_by": 1.0133, "ballistic_conductance_along": {"[11-1]": {"in_quanta_of_2e2_over_h_per_nm_of_width": 5.21, "per_area_of_the_cross_section_per_fOhm_m2": 0.436, "the_bulk's_per_fOhm_m2": 0.503, "over_the_bulk's": 0.867, "quanta_with_the_chemical_potential_shifted_by_eV": {"-0.2": 5.46, "-0.1": 5.9, "+0.1": 4.75, "+0.2": 4.25}, "conductivity_over_the_bulk's_if_all_states_had_one_lifetime": 0.563}, "[1-10]": {"in_quanta_of_2e2_over_h_per_nm_of_width": 4.31, "per_area_of_the_cross_section_per_fOhm_m2": 0.36, "the_bulk's_per_fOhm_m2": 0.479, "over_the_bulk's": 0.753, "quanta_with_the_chemical_potential_shifted_by_eV": {"-0.2": 6.34, "-0.1": 5.51, "+0.1": 4.08, "+0.2": 4.25}, "conductivity_over_the_bulk's_if_all_states_had_one_lifetime": 0.411}}, "density_of_states_at_the_chemical_potential_per_eV_and_atom_of_the_conductor": 0.546, "the_bulk's_density_of_states": 0.438, "work_function_eV": 4.08, "excess_energy_eV_per_atom": 0.301, "excess_energy_per_nominal_surface_J_m2": 1.37, "moments_in_the_atoms'_spheres_muB": "none"}}, "agreement_on_the_conductance_per_area": {"[11-1]": {"range_across_methods_as_percent_of_their_mean": 18, "it_is": "below the bulk's in every method"}, "[1-10]": {"range_across_methods_as_percent_of_their_mean": 5, "it_is": "below the bulk's in every method"}}, "inside_the_film": {"about": "In r²SCAN. The shares of the conductance along [11-1] weigh each state by its projections on the atoms' spheres, which favour d orbitals.", "layers": 4, "spacings_of_the_top_layers_in_the_bulk_and_here_A": [[2.285, 2.276], [2.285, 2.303], [2.285, 2.276]], "percent_of_the_conductance_by_layer_from_the_top": [["Al3Ti", 30.8], ["Al3Ti", 19.2], ["Al3Ti", 19.2], ["Al3Ti", 30.8]]}, "structure_in_r²SCAN": {"repeat_A": [[5.0601, 0.0, 0.0], [0.0, 5.4056, 0.0]], "currents'_directions": {"[11-1]": [1.0, 0.0, 0.0], "[1-10]": [0.0, 1.0, 0.0]}, "atoms_A": [["Al", 3.247, 4.009, 7.522], ["Al", 3.247, 1.397, 7.522], ["Al", 0.57, 0.0, 7.431], ["Ti", 0.758, 2.703, 7.615], ["Al", 4.708, 1.353, 9.805], ["Al", 4.708, 4.052, 9.805], ["Al", 2.213, 2.703, 9.861], ["Ti", 2.155, 0.0, 9.723], ["Al", 1.081, 4.056, 12.095], ["Al", 1.081, 1.349, 12.095], ["Al", 3.576, 0.0, 12.039], ["Ti", 3.635, 2.703, 12.177], ["Al", 2.543, 1.306, 14.378], ["Al", 2.543, 4.1, 14.378], ["Al", 0.16, 2.703, 14.469], ["Ti", -0.029, 0.0, 14.285]], "their_moments_muB": [0.0, 0.0, 0.0, 0.56, 0.0, 0.0, 0.0, -0.09, 0.0, 0.0, 0.0, -0.09, 0.0, 0.0, 0.0, 0.56]}, "notes_on_the_results": {"doubts": ["It has moments in r²SCAN, unlike the bulk in these runs. r²SCAN tends to overestimate a metal's moments, so they may be too large or spurious.", "The methods differ by over half on the largest moment, which is part of their spread."]}, "run_times": ["r²SCAN relaxation of a bulk crystal, in VASP, 2 runs (4 atoms): 65 to 144 s each on 16 vCPUs (AMD EPYC).", "r²SCAN bands of a bulk crystal, in VASP (4 atoms): 1,360 s on 32 vCPUs (Intel Xeon).", "PBEsol relaxation of a bulk crystal, in VASP, 2 runs (4 atoms): 24 to 29 s each on 16 vCPUs (AMD EPYC, Intel Xeon).", "PBEsol bands of a bulk crystal, in VASP (4 atoms): 480 s on 32 vCPUs (AMD EPYC).", "RPBE relaxation of a bulk crystal, in VASP, 2 runs (4 atoms): 26 to 50 s each on 16 vCPUs (AMD EPYC).", "RPBE bands of a bulk crystal, in VASP (4 atoms): 1,020 s on 32 vCPUs (AMD EPYC).", "PBEsol relaxation of a film, in VASP, 2 runs (16 atoms): 148 to 395 s each on 16 vCPUs (AMD EPYC).", "r²SCAN relaxation of a film, in VASP, 2 runs (16 atoms): 610 to 1,624 s each on 16 vCPUs (AMD EPYC).", "r²SCAN single point of a film, in VASP, 3 runs (16 atoms): 565 to 1,068 s each on 16 vCPUs (AMD EPYC).", "r²SCAN bands of a film, in VASP (16 atoms): 14,388 s on 16 vCPUs (AMD EPYC).", "r²SCAN single point of a bulk crystal, in VASP (4 atoms): 827 s on 16 vCPUs (AMD EPYC).", "PBEsol bands of a film, in VASP (16 atoms): 7,436 s on 16 vCPUs (AMD EPYC).", "PBEsol single point of a film, in VASP (16 atoms): 582 s on 16 vCPUs (AMD EPYC).", "PBEsol single point of a bulk crystal, in VASP (4 atoms): 248 s on 16 vCPUs (AMD EPYC).", "RPBE bands of a film, in VASP (16 atoms): 7,827 s on 16 vCPUs (AMD EPYC).", "RPBE single point of a film, in VASP (16 atoms): 324 s on 16 vCPUs (AMD EPYC).", "RPBE single point of a bulk crystal, in VASP (4 atoms): 174 s on 16 vCPUs (AMD EPYC)."]}